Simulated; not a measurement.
{"formula": "AgGaMo2O8", "space_group": "P-3m1", "property": "lattice thermal conductivity", "of": {"temperature_K": 300}, "method": {"name": "harmonic phonons by finite displacements in r²SCAN", "program": "Our DFT code for the forces and phonopy 4.13 for the interpolation, with our own scripts for the force constants and sums", "known_error": "In our tests of r²SCAN, 11 of 136 crystals with a measured structure had an imaginary mode, and in 7 crystals whose lowest mode was at 20i to 73i cm⁻¹, VASP's lay within 9 cm⁻¹ of it."}, "notes": ["The remaining notes are on the crystal's structure and ground state.", "r²SCAN puts Cu's and Ag's filled d levels too high, so such a compound's gap is typically 0.8 to 1.5 eV too narrow, and can close."], "caution": "Some of these results are doubtful; see the notes after them.", "structure": {"cell": {"a": 5.637, "c": 6.365}, "sites": [["Ag", "1a", 0, 0, 0], ["Ga", "1b", 0, 0, 0.5], ["Mo", "2d", "1/3", "2/3", 0.2273], ["O", "2d", "1/3", "2/3", 0.9581], ["O", "6i", 0.1598, 0.8402, 0.3153]], "relaxed_in": "r²SCAN", "starting_structure": "a calculated one from the Alexandria database"}, "values": {"conductivity_W_per_m_K": null}, "ground_state": {"method": "r²SCAN", "program": "our DFT code", "energy_above_hull_meV_per_atom": 26, "magnetic_order": "none"}, "notes_on_the_results": {"notes": ["No conductivity was calculated, since the Boltzmann equation needs every phonon to be real.", "There are imaginary modes at 3 of the 4 wavevectors that were calculated. The lowest calculated mode is 64i cm⁻¹ at M. It has 92% of its kinetic energy on O. O moves furthest. So the crystal would distort at 0 K, unless zero-point motion prevents it. Heat can make such a structure stable, which harmonic phonons can't show."]}, "run_times": {"this_property": ["Our DFT code, r²SCAN single point, 13 runs (12 atoms, 144 k-points): 15 to 34 s each on 4 vCPUs (AMD EPYC), summing to 6.0 min.", "Our DFT code, r²SCAN single point, 29 runs (24 atoms, 72 k-points): 16 to 23 s each on 16 vCPUs (AMD EPYC), summing to 8.8 min.", "Our DFT code, r²SCAN DFPT permittivity and Born charges with their ground state (12 atoms, 4×4×4 k-mesh, further k-points of its own for the field's response): 8 s on 16 vCPUs (AMD EPYC).", "phonopy, phonon spectrum and thermal properties from given force constants (12 atoms): 4 s on 4 vCPUs (AMD EPYC).", "phonopy, phonon density of states from given force constants (12 atoms): 3 s on 4 vCPUs (AMD EPYC).", "Together these used 2.8 vCPU-hours."]}}